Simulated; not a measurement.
{"formula": "Zr4ZnSnC2", "space_group": "P-6m2", "property": "plasma frequency and Fermi velocity", "method": {"name": "r²SCAN", "program": "The DFT code and BoltzTraP2 26.3.1", "known_error": "In our tests on 28 metals, its plasma frequencies missed the measured ones by 13% in the median and were mostly too high, most of all in the magnets Fe and FeSn, at 1.7 and 2.6 times the measured."}, "notes": ["BoltzTraP2 interpolated the bands from 132 irreducible k-points. The sums over the Fermi surface are at 300 K, without spin–orbit coupling. The plasma frequency is Drude's, unscreened. All electrons are taken to have one mean free path λ, which isn't calculated. Correlations that make electrons heavier are left out."], "values": {"plasma_frequency_eV": 3.53, "rms_fermi_velocity_1e5_m_per_s": 4.17, "resistivity_times_mean_free_path_1e-16_ohm_m2": 19.7, "lowest_plasma_frequency_eV": 1.49, "highest_plasma_frequency_eV": 4.19, "resistivity_times_mean_free_path_along_best_axis_1e-16_ohm_m2": 14.4, "resistivity_times_mean_free_path_along_worst_axis_1e-16_ohm_m2": 76.6}, "structure": {"cell": {"a": 3.35, "c": 14.474}, "sites": [["Zr", "2g", 0, 0, 0.3316], ["Zr", "2h", "1/3", "2/3", 0.1579], ["Zn", "1a", 0, 0, 0], ["Sn", "1d", "1/3", "2/3", 0.5], ["C", "2i", "2/3", "1/3", 0.2449]], "relaxed_in": "r²SCAN", "starting_structure": "a calculated one from the Open Quantum Materials Database"}, "ground_state": {"method": "r²SCAN", "program": "dft", "energy_above_hull_meV_per_atom": 69, "magnetic_order": "none"}, "notes_on_the_results": {"notes": ["The plasma frequency is 4.19 eV in the ab plane and 1.49 along c, with a root mean square of 3.53. On their own k-mesh, these sums have 0.48 states per eV and atom at the Fermi level.", "The resistivity times λ is 14.4 × 10⁻¹⁶ Ω m² in the ab plane and 76.6 along c, with a harmonic mean of 19.7."]}, "run_times": {"this_property": ["r²SCAN single point with band energies, 2 runs (8 atoms, 432 k-points): 21 s (bands at 72 k-points) and 27 s (bands at 132 k-points) on 4 vCPUs (Intel Xeon).", "r²SCAN single point with band energies (8 atoms, 432 k-points, bands at 320 k-points): 14 s on 16 vCPUs (AMD EPYC).", "BoltzTraP2, band interpolation and Boltzmann transport, 2 runs (8 atoms, 5 bands): 4 s (72 irreducible k-points) and 4 s (132 irreducible k-points) on 4 vCPUs (AMD EPYC).", "Together these used 7.5 vCPU-minutes."]}}